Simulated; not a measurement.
{"formula": "As2S3", "space_group": "P2_1/c", "property": "relaxed structure and ground state", "method": {"name": "r²SCAN+D3", "program": "dft", "in_general": "The crystal is relaxed with density functional theory in a plane-wave PAW code, using r²SCAN+D3, with spin. That is r²SCAN, a meta-GGA functional, with the D3(BJ) correction for dispersion forces. DFT starts from a learned potential's guess (PET-MAD or PET-OMat) where that lies near the starting structure, and from the starting structure too where the guess goes far. A few collinear magnetic orders are tried wherever a moment survives, and the relaxation keeps the starting symmetry unless such an order lowers it. All this is at 0 K, for perfectly ordered crystals, without zero-point energy, spin–orbit coupling or a Hubbard U. D3 adds an attraction between pairs of atoms, whose strength goes by their elements and their numbers of neighbours. It is used with Becke–Johnson damping and without its three-body term. D4 has one, but its pair terms differ too, since they depend on charges and have other fitted numbers. In the binding between layers, chains or molecules, that difference outweighed the triples in about half of 38 crystals that we compared. For some elements the pairs' strength can change abruptly with the number of neighbours, which put steps of up to 75 meV per atom in the energies of their measured crystals as we scaled the cells. Such steps turned up with Cr, Mn, Fe, Co, Ni, Ge, Mo, Tc, Ru, Pd, In, Sn, W, Re, Tl and Pb, though seldom with some of them."}, "structure": {"cell": {"a": 4.292, "b": 9.631, "c": 12.181, "beta": 110.14}, "sites": [["As", "4e", 0.0977, 0.3076, 0.2341], ["As", "4e", 0.3753, 0.1792, 0.0131], ["S", "4e", 0.0563, 0.7062, 0.1223], ["S", "4e", 0.1664, 0.1033, 0.1516], ["S", "4e", 0.3871, 0.6223, 0.9005]], "relaxed_in": "r²SCAN+D3", "starting_structure": "a measured one from the Crystallography Open Database", "before_relaxation": {"space_group": "P2_1/c", "cell": {"a": 4.256, "b": 9.577, "c": 12.191, "beta": 109.75}, "sites": [["As", "4e", 0.098, 0.3083, 0.2353], ["As", "4e", 0.374, 0.1788, 0.0132], ["S", "4e", 0.0634, 0.7065, 0.1223], ["S", "4e", 0.1627, 0.1028, 0.1526], ["S", "4e", 0.3934, 0.6213, 0.9015]]}}, "values": {"volume_Å3_per_atom": 23.64, "density_g_per_cm3": 3.46, "formation_energy_eV_per_atom": -0.169, "band_gap_eV": 2.12, "least_direct_gap_eV": 2.39, "magnetic_order": "none"}, "measured": ["Measured at an unlisted temperature: a = 4.256 Å, b = 9.577 Å, c = 12.191 Å and β = 109.75° (Mullen and Nowacki, Zeitschrift für Kristallographie 136, 48, 1972; COD 9008211). The relaxed volume is 1.1% larger. In the measured cell, the relaxed fractional coordinates put every atom within 0.03 Å of its measured place."], "notes_on_the_results": {"notes": ["Relaxed As₂S₃: space group P2_1/c, 20 atoms in the primitive cell, 23.64 Å³ per atom, 3.46 g/cm³", "Neighbours: As1 has 3 S (1 at 2.26, 1 at 2.28 and 1 at 2.29 Å) [AsS₃ trigonal pyramid]. As2 has 3 S (1 at 2.25, 1 at 2.29 and 1 at 2.30 Å) [AsS₃ trigonal pyramid]. S1 has 2 As at 2.29 and 2.30 Å (88° apart). S2 has 2 As at 2.28 and 2.29 Å (101° apart). S3 has 2 As at 2.25 and 2.26 Å (104° apart).", "The strongest bonds, judged by their lengths, form layers, and the shortest contact between those is S–S at 3.28 Å.", "DFT ends in this structure both from the starting structure and from a learned potential's guess.", "Formation energy: −0.169 eV per atom, from grey As (space group R-3m) and orthorhombic S₈ (space group Fddd).", "Magnetism: no moments survive from a start with parallel spins.", "Band gap (r²SCAN+D3): 2.12 eV, indirect, from the zone-boundary point k = (0.5, 0, 0) to a point near k = (0.07, 0.29, −0.31). The least direct gap is 2.39 eV, at a point near k = (0.01, 0, −0.16). Here k is in the reciprocal axes of the conventional cell."]}, "run_times": {"this_calculation": ["r²SCAN+D3 single point, 2 runs (20 atoms, 20 k-points, spin-polarised): 71 s to 3.4 min each on 4 vCPUs (Intel Xeon).", "r²SCAN+D3 relaxation, 3 runs (20 atoms): from 37 s (20 k-points, 5 steps) to 59 s (20 k-points, 16 steps) on 16 vCPUs (Intel Xeon), summing to 2.4 min.", "r²SCAN+D3 relaxation, 2 runs (20 atoms, 12 k-points): 93 s (6 steps) and 97 s (4 steps) on 4 vCPUs (Intel Xeon).", "r²SCAN+D3 single point with band energies, 3 runs (20 atoms, 20 k-points): from 8 s (bands at 38 k-points) to 32 s (bands at 72 k-points) on 16 vCPUs (AMD EPYC), summing to 57 s.", "s-dftd3, D3 dispersion energies at several volumes (20 atoms): 1 s on 4 vCPUs (AMD EPYC).", "Together these used 85 vCPU-minutes."]}}